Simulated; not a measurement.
{"formula": "Ge2SeS", "space_group": "R3m", "property": "pair of antisites", "of": {"defect": "S and Se on each other's sites", "charge": 0}, "method": {"name": "r²SCAN+rVV10 supercell, relaxed in a fixed cell", "program": "dft", "known_error": "It wasn't checked against measurement; in our tests larger cells changed it by up to 0.52 eV, and may change it by more where the two atoms aren't neighbours or leave their sites."}, "notes": ["Two nearby atoms of unlike elements, from among S and Se, were exchanged in a supercell of 64 atoms that repeats every 12.2 Å, and all atoms were relaxed in the fixed cell.", "Only the neutral defect was calculated, though in a crystal with a gap a charged one may cost less."], "caution": "Some of these results are doubtful; see the notes after them.", "values": {"energy_to_exchange_two_nearby_atoms_eV": -0.1}, "structure": {"cell": {"a": 3.591, "c": 26.787}, "sites": [["Ge", "3a", 0, 0, 0], ["Ge", "3a", 0, 0, 0.164], ["Se", "3a", 0, 0, 0.5513], ["S", "3a", 0, 0, 0.3819]], "relaxed_in": "r²SCAN+rVV10", "starting_structure": "a calculated one from the Alexandria database"}, "ground_state": {"method": "r²SCAN+rVV10", "program": "dft", "energy_above_hull_meV_per_atom": 96, "magnetic_order": "none"}, "notes_on_the_results": {"notes": ["The cheapest pair is S–Se (4.86 Å), whose exchange takes −0.10 eV. Since that is below zero, the crystal is lower with some atoms exchanged than in this order.", "The mean distance to the atoms that were nearest to each site goes from 2.45 to 2.56 Å with Se on S's site (3 Ge) and from 2.53 to 2.42 Å with S on Se's site (3 Ge).", "The crystal's gap in r²SCAN+rVV10 is 0.38 eV, and the swap leaves no level deep in it, and no free electrons or holes.", "A learned potential (PET-OMat) gave DFT its first guesses. It also pushed the atoms around this pair to look for other minima, and the lowest that it reached in that way led DFT to the same energy as another starting structure. Also relaxed: S–Se (4.54 Å), 0.01 eV higher. The relaxation kept any symmetry that the pair has, which may be all that stops its atoms from going back.", "The remaining notes are on the crystal's structure and ground state.", "Another structure of this formula, one from the Materials Project in space group Pmc2_1, lies 65 meV per atom below the crystal.", "In r²SCAN+rVV10, a gap as narrow as this crystal's is often half the real one, or less."]}, "run_times": {"this_property": ["The learned potential PET-OMat, relaxations of a supercell with an antisite pair (64 atoms, 2 defect positions): 1.9 min on 16 vCPUs (AMD EPYC).", "r²SCAN+rVV10 relaxation in a fixed cell, 5 runs (64 atoms, 9 k-points): from 54 s (5 steps) to 85 s (6 steps) on 16 vCPUs (AMD EPYC), summing to 6.0 min.", "r²SCAN+rVV10 single point, 10 runs (64 atoms): from 42 s (3×3×3 k-mesh) to 92 s (9 k-points, spin-polarised) on 16 vCPUs (AMD EPYC), summing to 10 min.", "r²SCAN+rVV10 single point, 2 runs (4 atoms): 7 s (144 k-points) and 9 s (432 k-points) on 4 vCPUs (AMD EPYC).", "Together these used 4.9 vCPU-hours.", "Its runs, timed or not, include those on the perfect crystal."]}}